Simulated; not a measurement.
{"formula": "SrPdIn2", "space_group": "Cmcm", "property": "Bader charges", "method": {"name": "r²SCAN, with Bader's analysis of the density", "program": "our DFT code", "known_error": "In our tests on over 100 crystals, our DFT code's and VASP's mean charges of an element differed by 0.01 e in the median, and by about 0.3 e at most, in perchlorates, where our DFT code's match a calculation with all the electrons."}, "notes": ["A Bader charge is not an oxidation state: in a salt it's usually smaller, and in an alloy it also counts how the atoms share the space.", "Our own script averages the atoms' charges, and gives any maximum of the density on a bond between two like atoms of a non-metal or metalloid to those atoms.", "Electrons between the atoms, as in an electride, count as an atom's unless the density has a maximum there."], "structure": {"cell": {"a": 4.532, "b": 10.999, "c": 7.931}, "sites": [["Sr", "4c", 0, 0.0592, 0.25], ["Pd", "4c", 0, 0.7801, 0.25], ["In", "8f", 0, 0.3462, 0.0548]], "relaxed_in": "r²SCAN", "starting_structure": "a calculated one from the Materials Project"}, "values": {"mean_charges_e": {"Sr": 1.35, "Pd": -1.08, "In": -0.14}, "mean_basin_volumes_Å3": {"Sr": 19.9, "Pd": 24.7, "In": 27.1}}, "ground_state": {"method": "r²SCAN", "program": "our DFT code", "energy_above_hull_meV_per_atom": 0, "magnetic_order": "none"}, "run_times": {"this_property": ["Our DFT code, r²SCAN single point with Bader charges (8 atoms, 480 k-points): 14 s on 4 vCPUs (AMD EPYC)."]}}